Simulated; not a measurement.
{"formula": "Rb5Cr2S6", "space_group": "C2/c", "property": "magnetic ground state among collinear orders", "method": {"name": "r²SCAN+rVV10", "program": "dft", "known_error": "On insulators without a U in our tests, it told rightly whether a magnet has a net moment or is an antiferromagnet in 124 of 135, missed measured ordered moments by 0.4 μB on average, and gave an order to 9 of 22 that really have none. Its competing phases and elements may have used any of our builds. Put on one zero, their energies agreed within 0.13 meV per atom in nine of ten, but about one magnetic run in fifty ended in another state."}, "notes": ["The moments are spins alone, and a site's is that within a sphere whose radius is about 0.4 of its atom's shortest bond.", "A label such as S1 counts that element's sites, in the structure's order."], "caution": "Some of these results are doubtful; see the notes after them.", "structure": {"cell": {"a": 12.637, "b": 7.878, "c": 17.184, "beta": 101.59}, "sites": [["Rb", "4e", 0, 0.1136, 0.25], ["Rb", "8f", 0.0573, 0.2409, 0.9978], ["Rb", "8f", 0.1608, 0.4234, 0.7201], ["Cr", "8f", 0.2284, 0.3576, 0.4283], ["S", "8f", 0.0671, 0.4422, 0.3724], ["S", "8f", 0.148, 0.0533, 0.6355], ["S", "8f", 0.2259, 0.0718, 0.4391]], "relaxed_in": "r²SCAN+rVV10", "starting_structure": "a calculated one from the Alexandria database"}, "values": {"magnetic_order": "ferromagnetic", "kind_of_order_is_decided_in_this_method": true, "net_moment_μB_per_formula_unit": 5.0, "magnetisation_T": 0.14, "site_moments_μB": {"Cr": 2.23, "S1": -0.04, "S2": -0.04, "S3": -0.06}, "list_of_orders": [{"order": "parallel spins", "energy_meV_per_magnetic_atom": 0}, {"order": "spins opposed in none of the Cr–Cr pairs at 2.95 Å, all at 6.64 Å, half at 7.08 Å and half at 7.40 Å", "energy_meV_per_magnetic_atom": 2.1}, {"order": "spins opposed in none of the Cr–Cr pairs at 2.95 Å, none at 6.64 Å, none at 7.08 Å and all at 7.40 Å", "energy_meV_per_magnetic_atom": 2.6}, {"order": "spins opposed in none of the Cr–Cr pairs at 2.95 Å, none at 6.64 Å, all at 7.08 Å and all at 7.40 Å", "energy_meV_per_magnetic_atom": 2.9}, {"order": "spins opposed in all of the Cr–Cr pairs at 2.95 Å, all at 6.64 Å, all at 7.08 Å and none at 7.40 Å", "energy_meV_per_magnetic_atom": 47}]}, "ground_state": {"method": "r²SCAN+rVV10", "program": "dft", "energy_above_hull_meV_per_atom": 68}, "notes_on_the_results": {"notes": ["By their coarse meshes of k-points, the list's energies can be several meV off.", "This is the lowest state found from 14 collinear starts. The list's distances and energies, per Cr, are from rougher runs with fewer k-points, on the structure relaxed from parallel spins. With the full k-points, and relaxed only where that promised a gain, the best other state lies 2.1 meV per Cr higher. The list leaves out further states, from +3.3 up.", "Calculated moments can open a gap as narrow as this crystal's in one that is really a metal, as r²SCAN's do in TaSe₂, though a real gap may also be wider."]}}